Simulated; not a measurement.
{"material": "amorphous Ta₇₉Nb₂₁ oxide", "family": "optical oxide films and glasses", "design": {"base": "Ta", "second": "Nb", "second_percent": 21, "third": null, "third_percent": 0, "fourth": null, "fourth_percent": 0}, "nominal_atomic_percent": {"Nb": 6.0, "O": 71.43, "Ta": 22.57}, "method": "One cell of this glass, which learned potentials quenched from the melt and DFT then relaxed. One cell's values scatter about the glass's. Springs kept the hot anions from pairing. So fast a quench leaves more disorder than a real glass has, and the composition may really crystallise or unmix. VASP then calculated the cells in r²SCAN+rVV10 at one k-point, without spin. A cell counts as relaxed if no force is over 0.15 eV/Å. A learned potential proposes how the ions follow a strain or a field, and directions in which it slides are pinned. That can leave one cell's modulus a fifth too high. The moduli are Voigt's averages, an upper bound. Neighbours are counted within 1.32 times the cation's usual distance to its three nearest anions, and their means are over the cations. The mean bond length averages each kind of bond's median. The formation energy is from the elements' crystals and molecules, whose runs had their own cutoff and k-meshes, with no correction. The electrons' responses are plain r²SCAN's. The spectrum is of independent electrons on a finer mesh, with the empty bands raised by HSE06's shift. Tauc's line is fitted where α is 30,000 to 200,000 per cm, and no gap is given where it ends well below the cells' lowest transitions. The index is at 633 nm, from ε∞ in a finite field, with that spectrum's dispersion.", "check_against_measurements": {"summary": "Against measurements on dense films and bulk glasses of oxides and oxynitrides, this method's mean error, and its root-mean-square error in a change, were: density 1% low and 5% (45 cases); Young's modulus 18% low and 21% (29 cases); index 1% high and 3% (34 cases); dielectric constant κ 3% low and 37% (76 cases); Tauc gap 13% low and 23% (31 cases, and 1 with no value). Over amorphous materials of all sorts, they were 1% high and 2% for 50 bond lengths, and 1% high and 13% for 53 coordination numbers. No formation energy or thermal conductivity was compared.", "properties": {"density": {"bar": "met", "least_change_taken_as_resolved": "12%"}, "Young's modulus": {"bar": "missed, with an error in a change of 21% (23% among films), against a bar of 11% and 64% for predicting no change", "least_change_taken_as_resolved": "26%"}, "refractive index": {"bar": "missed, with an error in a change of 4.1% among films, against a bar of 3.5% and 19% for predicting no change", "least_change_taken_as_resolved": "7%"}, "dielectric constant κ": {"bar": "missed, with an error in a change of 37% (45% among films), against a bar of 15% and 90% for predicting no change", "least_change_taken_as_resolved": "57%"}, "Tauc gap": {"bar": "missed, with an error in a change of 23%, against a bar of 9% and 39% for predicting no change", "least_change_taken_as_resolved": "26%"}, "mean bond length": {"bar": "missed, with an error in a change of 2.7% among films, against a bar of 2% and 22% for predicting no change", "least_change_taken_as_resolved": "4%"}, "mean coordination number": {"bar": "missed, with an error in a change of 13% (15% among films), against a bar of 10% and 69% for predicting no change", "least_change_taken_as_resolved": "17%"}}}, "atoms_in_the_cell": {"Nb": 6, "O": 70, "Ta": 22}, "density_g_per_cm3": 6.748, "youngs_modulus_gpa": 106.743, "mean_coordination": 5.75, "mean_bond_length_angstrom": 1.969, "formation_energy_ev_per_atom": -2.986, "bulk_modulus_gpa": 81.565, "shear_modulus_gpa": 41.635, "failures": [], "structure_from_the_learned_potential": {"cubic_cell_side_angstrom": 11.183, "positions_angstrom": {"Nb": [[0.233, 2.885, 0.192], [0.792, 8.961, 6.057], [8.058, 1.107, 5.245], [9.016, 7.347, 1.546], [7.113, 4.871, 2.616], [9.326, 7.37, 4.6]], "O": [[1.75, 7.4, 6.393], [0.491, 1.323, 3.931], [1.386, 5.19, 3.953], [6.979, 2.751, 10.52], [1.018, 2.758, 9.581], [5.28, 9.358, 2.482], [2.146, 9.833, 7.251], [6.132, 8.007, 10.677], [10.057, 2.377, 8.108], [8.034, 6.595, 3.25], [4.189, 9.96, 0.233], [6.247, 4.681, 4.289], [5.787, 9.33, 7.474], [0.727, 0.911, 7.53], [9.611, 0.599, 6.046], [7.576, 8.742, 1.375], [3.162, 0.557, 5.715], [3.87, 6.816, 0.122], [0.353, 3.355, 2.095], [8.088, 1.123, 8.553], [0.525, 4.987, 8.029], [7.154, 11.124, 1.168], [0.602, 4.773, 10.909], [7.32, 7.33, 7.83], [9.334, 4.702, 9.469], [5.359, 6.586, 2.301], [10.52, 10.961, 9.712], [3.184, 5.079, 9.078], [9.216, 8.823, 3.194], [1.396, 10.107, 4.708], [10.056, 6.664, 0.15], [2.82, 7.793, 3.404], [9.722, 2.533, 10.875], [9.901, 7.532, 8.891], [2.656, 2.521, 7.453], [10.401, 6.554, 2.712], [5.593, 5.484, 7.014], [0.389, 3.311, 5.781], [5.678, 5.101, 10.07], [8.351, 3.686, 2.574], [4.315, 1.57, 0.354], [7.545, 3.78, 7.83], [3.333, 4.07, 0.266], [1.382, 6.819, 9.553], [7.632, 6.112, 0.888], [8.044, 2.936, 5.286], [1.616, 6.473, 1.332], [1.058, 1.132, 0.507], [0.163, 7.981, 4.345], [4.723, 2.944, 9.102], [8.363, 5.76, 5.64], [5.783, 4.296, 1.282], [2.615, 0.297, 9.62], [8.25, 8.552, 5.562], [4.66, 0.472, 8.011], [6.722, 0.45, 6.261], [5.379, 3.101, 6.302], [3.889, 7.342, 7.928], [10.63, 9.727, 7.197], [8.384, 10.045, 8.008], [9.915, 9.165, 0.781], [2.921, 4.961, 6.575], [2.658, 2.572, 3.952], [6.39, 10.585, 9.972], [2.894, 0.163, 2.381], [5.253, 7.739, 5.195], [10.028, 0.315, 1.67], [8.011, 0.176, 3.64], [10.283, 7.4, 6.353], [1.528, 9.841, 0.466]], "Ta": [[2.729, 0.38, 7.642], [4.211, 3.796, 7.482], [0.959, 3.224, 3.934], [1.152, 6.768, 3.087], [2.215, 6.212, 7.799], [6.384, 10.974, 8.123], [9.934, 0.327, 7.961], [0.706, 2.996, 7.702], [7.067, 4.469, 6.026], [2.479, 5.631, 10.912], [6.05, 9.705, 0.429], [5.113, 3.19, 10.931], [11.059, 10.603, 0.29], [5.509, 7.473, 7.072], [8.372, 2.981, 9.284], [8.587, 10.364, 2.14], [8.899, 8.282, 7.461], [5.728, 6.317, 0.212], [2.947, 0.173, 0.318], [2.215, 0.562, 4.069], [10.653, 5.981, 9.686], [4.686, 7.901, 3.374]]}}, "structure_relaxed_by_dft": {"cubic_cell_side_angstrom": 11.167, "positions_angstrom": {"Nb": [[0.264, 2.877, 0.18], [0.788, 8.97, 6.038], [8.035, 1.138, 5.2], [9.01, 7.325, 1.546], [7.086, 4.838, 2.633], [9.329, 7.342, 4.592]], "O": [[1.742, 7.396, 6.36], [0.49, 1.344, 3.929], [1.416, 5.198, 3.968], [6.958, 2.722, 10.527], [1.024, 2.756, 9.564], [5.29, 9.362, 2.46], [2.124, 9.822, 7.23], [6.157, 7.974, 10.627], [10.033, 2.384, 8.099], [8.051, 6.537, 3.249], [4.162, 9.879, 0.213], [6.226, 4.688, 4.31], [5.773, 9.341, 7.465], [0.71, 0.923, 7.503], [9.567, 0.61, 6.02], [7.561, 8.706, 1.374], [3.165, 0.541, 5.699], [3.879, 6.798, 0.121], [0.393, 3.373, 2.078], [8.067, 1.131, 8.556], [0.511, 4.996, 8.027], [7.146, 11.094, 1.125], [0.605, 4.775, 10.889], [7.308, 7.325, 7.825], [9.325, 4.696, 9.486], [5.377, 6.566, 2.292], [10.493, 10.969, 9.691], [3.188, 5.071, 9.057], [9.192, 8.797, 3.196], [1.363, 10.123, 4.686], [10.06, 6.681, 0.148], [2.853, 7.78, 3.415], [9.733, 2.511, 10.861], [9.88, 7.519, 8.862], [2.635, 2.52, 7.436], [10.4, 6.543, 2.716], [5.561, 5.48, 7.036], [0.381, 3.328, 5.773], [5.681, 5.066, 10.064], [8.306, 3.625, 2.621], [4.301, 1.522, 0.358], [7.527, 3.788, 7.859], [3.299, 4.029, 0.268], [1.391, 6.815, 9.532], [7.635, 6.074, 0.898], [8.049, 2.975, 5.312], [1.638, 6.446, 1.329], [1.08, 1.119, 0.501], [0.181, 7.983, 4.32], [4.679, 2.927, 9.112], [8.338, 5.781, 5.663], [5.76, 4.273, 1.284], [2.605, 0.27, 9.596], [8.242, 8.538, 5.547], [4.642, 0.506, 7.985], [6.723, 0.478, 6.244], [5.391, 3.091, 6.325], [3.87, 7.354, 7.921], [10.593, 9.72, 7.175], [8.361, 10.054, 7.98], [9.881, 9.15, 0.772], [2.902, 4.952, 6.555], [2.675, 2.585, 3.935], [6.354, 10.558, 9.942], [2.908, 0.154, 2.368], [5.297, 7.719, 5.188], [10.019, 0.317, 1.675], [7.96, 0.163, 3.617], [10.291, 7.388, 6.335], [1.509, 9.799, 0.491]], "Ta": [[2.702, 0.396, 7.639], [4.201, 3.803, 7.489], [0.968, 3.239, 3.919], [1.181, 6.774, 3.085], [2.231, 6.229, 7.773], [6.371, 11.001, 8.109], [9.904, 0.335, 7.942], [0.692, 3.017, 7.678], [7.047, 4.479, 6.054], [2.481, 5.616, 10.892], [6.034, 9.662, 0.42], [5.089, 3.156, 10.936], [11.032, 10.591, 0.287], [5.512, 7.49, 7.072], [8.363, 2.977, 9.301], [8.567, 10.343, 2.128], [8.889, 8.291, 7.43], [5.74, 6.297, 0.216], [2.934, 0.121, 0.324], [2.225, 0.583, 4.058], [10.648, 5.984, 9.66], [4.718, 7.896, 3.369]]}}, "run_times": ["melt and quench on the learned potential PET-MAD-S 1.6 (with VASP's single points, to correct its pressure), 6 runs (98 atoms): 6,843 to 9,386 s each on 4 vCPUs (AMD EPYC).", "r²SCAN+rVV10 relaxation in VASP, 6 runs (98 atoms): 492 to 1,696 s each on 16 vCPUs (AMD EPYC, Intel Xeon).", "r²SCAN response to a field in VASP, 4 runs (98 atoms): 1,904 to 3,600 s each on 16 vCPUs (AMD EPYC, Intel Xeon).", "r²SCAN+rVV10 force constants in VASP, 4 runs (98 atoms): 598 to 902 s each on 16 vCPUs (AMD EPYC, Intel Xeon).", "r²SCAN+rVV10 elastic constants in VASP, 6 runs (98 atoms): 1,279 to 1,674 s each on 16 vCPUs (AMD EPYC, Intel Xeon).", "HSE06 levels in VASP, 4 runs (98 atoms): 301 to 375 s each on 16 vCPUs (AMD EPYC, Intel Xeon).", "r²SCAN optical spectrum in VASP, 4 runs (98 atoms): 830 to 1,154 s each on 16 vCPUs (AMD EPYC).", "r²SCAN response to a field in VASP (again, by damped steps, as the Born charges had missed their sum rule), 2 runs (98 atoms): 3,771 to 4,775 s each on 16 vCPUs (AMD EPYC, Intel Xeon)."]}